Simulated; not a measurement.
{"title": "Co-reactant's ligand exchange, on α-cristobalite SiO₂(101) with 4.9 single silanols per nm²: first NiCp₂ binds at O–H and loses Cp as CpH; and in this step H₂O replaces the grafted group's Cp with OH, releasing CpH, helped by one H₂O from the gas, which passes the proton on", "sort": "co-reactant's ligand exchange", "process": "Steps of this sort occur in a co-reactant's half-cycle of atomic layer deposition. These molecules and this surface are one of many combinations that were calculated for comparison, and need not be a working process.", "equation": "O–Ni(C₅H₅)* + H₂O + H₂O → O–Ni(OH)* + CpH + H₂O", "notation": "A star marks what is bound to the surface. The atoms before a grafted atom count the surface's hydrogens that its ligands have taken, and it may be bonded to more. Cp is cyclopentadienyl. Energies from the gas include the helping molecule's own adsorption.", "surface": "α-cristobalite SiO₂(101) with 4.9 single silanols per nm², carrying the product of O–H* + NiCp₂ → O–Ni(C₅H₅)* + CpH. Its Ni atom is bonded to one O of the face's own", "molecules": ["NiCp₂, bis(cyclopentadienyl)nickel", "H₂O, water", "CpH, cyclopentadiene"], "series": [{"series": "on α-cristobalite SiO₂(101) with 4.9 single silanols per nm²: first M(C₅H₅)₂ binds at O–H and loses Cp as CpH; and in this step H₂O replaces the grafted group's Cp with OH, releasing CpH, helped by one H₂O from the gas, which passes the proton on", "what_changes": "the central atom M", "here": "Ni"}, {"series": "on α-cristobalite SiO₂(101) with 4.9 single silanols per nm²: first NiL₂ binds at O–H and loses L as HL; and in this step H₂O replaces the grafted group's L with OH, releasing HL, helped by one H₂O from the gas, which passes the proton on", "what_changes": "the ligand L", "here": "Cp"}, {"series": "on α-cristobalite SiO₂(101) with 4.9 single silanols per nm²: first NiCp₂ binds at O–H and loses Cp as CpH; and in this step H₂O replaces the grafted group's Cp with OH, releasing CpH, with or without a helper, whose own adsorption counts in energies from the gas", "what_changes": "the helping molecule", "here": "one H₂O from the gas, which passes the proton on"}], "method": {"slab": "The slab was cut from the bulk crystal, with two sheets of tetrahedra. Its lowest layers are held at the bulk's places, and their cut bonds are capped with H. Its top was annealed with the learned potential PET-MAD-S 1.6, and r²SCAN+rVV10 then chose among several forms. The cell has r²SCAN+rVV10's own lattice constants. For this record DFT relaxed all but the 40 held atoms of the slab's 122 (NiSi₃₂C₅H₂₀O₆₄), in a periodic cell of 12.86 by 12.86 Å at 99° (1.63 nm²) that is 25 Å high.", "dft": "Plane-wave PAW DFT in our DFT code, with a cutoff of 540 eV (around which the plane waves fade out), the Γ point alone, Gaussian smearing of 0.01 eV and a dipole correction. Each gas is one molecule in a box, at the same cutoff. Structures were converged on r²SCAN+rVV10's own forces, to 0.03 eV/Å unless a doubt says otherwise, by our optimiser, in which a learned potential only chooses the next point. Each energy is then a single point with a search for lower electronic states, magnetic ones included. The values in HSE06-D3(BJ), rev-vdW-DF2, RPBE and ωB97M-V are such single points on r²SCAN+rVV10's structures, and not those methods' own minima or saddles. RPBE has no dispersion term, so can put a state that dispersion binds, as it does a large adsorbed molecule, far too high.", "search": "Paths were searched with the potential PET-MAD (PET-MAD-S 1.6, learned from r²SCAN without spin), with D3(BJ) added. From 2 choices of reacting atoms it relaxed 224 poses with the bonds half made, tried to climb from 32 of them to saddles, and drove the bonds from 20 other starts, and found 36 paths, repeats included. A second learned potential made 192 further searches for saddles and relaxed 200 poses of the adsorbed gas. The path that is given began as the second potential's proposal. 10 of the lowest paths were then tried in DFT. The record gives one that runs downhill from the gas if there is one, and otherwise the lowest, preferring those without side reactions. Each saddle has a negative curvature in DFT, and was followed down on both sides. A lower path, or another reaction altogether, may exist. Any barrier between the gas and the path's start wasn't searched for in DFT.", "zero_point_terms": "They are harmonic, from the vibrations of 18 atoms at and around the reacting bonds, with all the others held. Each is for r²SCAN+rVV10's own states, and needn't suit a method whose value is between others.", "warnings": "The optimiser's points go through the program's interface for dynamics, which can warn of a trajectory's energy whenever the search jumps to an unrelated structure. A real change of electronic state at a given structure shows against its single point, and is then listed as a doubt."}, "known_errors": ["This sort of step missed our check against measurements. Against 4 measured apparent activation energies, of silanes with silica's OH and of water with Al–CH₃, with zero-point terms added, r²SCAN+rVV10 was off by 0.27 eV on average (31% of their mean size), and too low in 2. On the same structures the error was 0.26 eV (30%) in HSE06-D3(BJ), 0.28 eV (33%) in rev-vdW-DF2, 0.48 eV (56%) in RPBE. Of 5 differences over 0.3 eV between those cases, r²SCAN+rVV10 had the right sign in 3, and was off by 0.45 eV (55%) on average. One reference was measured in supercritical CO₂, and one is our slope through two measured rates. No barrier of a metal precursor, or on a nitride, was checked. As a rough test of energies, one molecule's ligand exchanges in r²SCAN+rVV10 released this share of a whole cycle's measured heat, which includes the film's condensation: 72% for Al₂O₃.", "In 97 random steps of this kind, searched with one potential, a second search with twice the tries found a path more than 0.1 eV lower, or one with no barrier, in 16, where barriers averaged 0.9 eV. Three slower ones hadn't ended, and neither search can find a mechanism that wasn't among its routes.", "On our structures, mostly of non-metals, VASP's single points repeated 133 of r²SCAN+rVV10's barriers to 0.008 eV on average (1% of their mean size), and 159 reaction energies to 0.012 eV (1%). A finer k-mesh moved such values by under 0.01 eV on average (under 1%), and by 0.17 eV at most.", "Energies are electronic ones, extrapolated to no smearing, with no zero-point, thermal or entropy terms and no spin–orbit coupling. They hold for this slab and coverage, and the slab's size wasn't varied for this case."], "doubts": ["Some of these results are doubtful; see the notes after them."], "reacting_bonds": {"site_and_mechanism": "at the grafted Ni, with H₂O passing the proton on", "bonds_to_form": ["H124–O126", "H127–C113", "Ni112–O123"], "bonds_to_break": ["O126–H127", "O123–H124"], "bonds_free_to_break_or_stay": ["Ni112–C113", "Ni112–C114", "Ni112–C115", "Ni112–C116", "Ni112–C117"]}, "outcome": "One saddle was found on the path. The path's largest rise is from the adsorbed complex to the products apart.", "values": [{"quantity": "barrier", "definition": "The energy of the saddle less that of the adsorbed complex. The path itself starts 0.49 eV above the latter, and no barrier between those two was calculated.", "eV": {"r²SCAN+rVV10": 1.79, "HSE06-D3(BJ)": 2.27, "rev-vdW-DF2": 1.3, "RPBE": 1.4, "ωB97M-V": 2.38}, "agreement": "The slab's 4 methods with dispersion span 1.08 eV, or 60% of r²SCAN+rVV10's value.", "zero_point_term_to_add_eV": {"r²SCAN+rVV10": -0.12}}, {"quantity": "saddle's energy from the gas", "definition": "The energy of the saddle less that of the reactants apart. It's negative where the saddle lies below the gas's level.", "eV": {"r²SCAN+rVV10": 0.02, "HSE06-D3(BJ)": 0.59, "rev-vdW-DF2": -0.18, "RPBE": 0.78, "ωB97M-V": 0.73}, "agreement": "The slab's 4 methods with dispersion disagree on the sign, and span 0.91 eV.", "zero_point_term_to_add_eV": {"r²SCAN+rVV10": 0.11}}, {"quantity": "reverse barrier", "definition": "The energy of the saddle less that of the path's end.", "eV": {"r²SCAN+rVV10": 0.69, "HSE06-D3(BJ)": 0.56, "rev-vdW-DF2": 0.64, "RPBE": 0.85, "ωB97M-V": 0.71}, "agreement": "The slab's 4 methods with dispersion span 0.15 eV, or 22% of r²SCAN+rVV10's value.", "zero_point_term_to_add_eV": {"r²SCAN+rVV10": -0.13}}, {"quantity": "largest rise", "definition": "Each method's own largest rise from one state to a later one, between the reactants and the products, among the states that it calculated. In r²SCAN+rVV10 it's from the adsorbed complex to the products apart.", "eV": {"r²SCAN+rVV10": 2.56, "HSE06-D3(BJ)": 2.38, "rev-vdW-DF2": 2.49, "RPBE": 1.4, "ωB97M-V": 2.38}, "agreement": "The slab's 4 methods with dispersion span 0.18 eV, or 7% of r²SCAN+rVV10's value.", "zero_point_term_to_add_eV": {"r²SCAN+rVV10": -0.18}}, {"quantity": "adsorption energy", "definition": "The energy of the adsorbed complex less that of the reactants apart. It's negative where the gas binds, before it reacts. Only places near the reacting sites were searched.", "eV": {"r²SCAN+rVV10": -1.77, "HSE06-D3(BJ)": -1.68, "rev-vdW-DF2": -1.48, "RPBE": -0.62, "ωB97M-V": -1.65}, "agreement": "The slab's 4 methods with dispersion agree on the sign, and span 0.29 eV, or 16% of r²SCAN+rVV10's value. RPBE, without dispersion, has the same sign as r²SCAN+rVV10.", "zero_point_term_to_add_eV": {"r²SCAN+rVV10": 0.23}}, {"quantity": "reaction energy", "definition": "The energy of the products apart less that of the reactants apart. It's negative where the step releases energy. The surface after was relaxed from this path's end, and may not be in its lowest form.", "eV": {"r²SCAN+rVV10": 0.79, "HSE06-D3(BJ)": 0.7, "rev-vdW-DF2": 1.01, "RPBE": 0.74, "ωB97M-V": 0.68}, "agreement": "The slab's 4 methods with dispersion agree on the sign, and span 0.33 eV, or 42% of r²SCAN+rVV10's value. RPBE, without dispersion, has the same sign as r²SCAN+rVV10.", "zero_point_term_to_add_eV": {"r²SCAN+rVV10": 0.04}}, {"quantity": "reaction energy to the lowest product found", "definition": "The same equation's energy, to the lowest product of a separate search over sites and conformers, which a learned potential proposed and DFT relaxed. No path to that product was calculated. This case's series take this value. Its route or site, before it relaxed: at the grafted Ni, with H₂O passing the proton on. In it Ni112 is bonded to O104, O123 and O97; O123 is bonded to H125 and Ni112.", "eV": {"r²SCAN+rVV10": 0.71, "HSE06-D3(BJ)": 0.63, "rev-vdW-DF2": 0.95, "RPBE": 0.73, "ωB97M-V": 0.59}, "agreement": "The slab's 4 methods with dispersion agree on the sign, and span 0.36 eV, or 51% of r²SCAN+rVV10's value. RPBE, without dispersion, has the same sign as r²SCAN+rVV10."}, {"quantity": "reaction energy before anything leaves", "definition": "The energy of the path's end less that of the reactants apart.", "eV": {"r²SCAN+rVV10": -0.66, "HSE06-D3(BJ)": 0.03, "rev-vdW-DF2": -0.81, "RPBE": -0.07, "ωB97M-V": 0.02}, "agreement": "The slab's 4 methods with dispersion lie on both sides of zero, and span 0.84 eV, or 127% of r²SCAN+rVV10's value. RPBE, without dispersion, has the same sign as r²SCAN+rVV10.", "zero_point_term_to_add_eV": {"r²SCAN+rVV10": 0.24}}, {"quantity": "desorption energy of what leaves", "definition": "The energy of the products apart less that of the path's end. It includes the surface's relaxation afterwards, and no barrier to it was searched for.", "eV": {"r²SCAN+rVV10": 1.45, "HSE06-D3(BJ)": 0.68, "rev-vdW-DF2": 1.82, "RPBE": 0.82, "ωB97M-V": 0.66}, "agreement": "The slab's 4 methods with dispersion agree on the sign, and span 1.16 eV, or 80% of r²SCAN+rVV10's value. RPBE, without dispersion, has the same sign as r²SCAN+rVV10.", "zero_point_term_to_add_eV": {"r²SCAN+rVV10": -0.2}}], "rate_constants": {"about": "log₁₀ of rates in s⁻¹ over one saddle at one site, by harmonic transition-state theory. Each takes its method's energies, and r²SCAN+rVV10's quantum vibrations of the atoms that the zero-point terms cover, with those under 50 cm⁻¹ raised to that. The spread is that of the methods with dispersion. It isn't the whole error, since tunnelling, other paths, anharmonic motion and the other atoms' entropy are left out. None is given where a barrier is too low for the theory, or from a molecule that the method binds by under 3kT. They haven't been checked against measurements, and aren't rates of growth or etching.", "tables": [{"of": "From the adsorbed complex over the saddle. The molecule can desorb instead, so this doesn't rank gases by how readily they react. The products lie above this saddle, so the whole step can be far slower.", "rates": [{"celsius": 100, "log10_per_second": {"r²SCAN+rVV10": -10.7, "HSE06-D3(BJ)": -17.1, "rev-vdW-DF2": -4.1, "RPBE": -5.3, "ωB97M-V": -18.7}, "spread_in_decades": 14.6}, {"celsius": 200, "log10_per_second": {"r²SCAN+rVV10": -6.0, "HSE06-D3(BJ)": -11.0, "rev-vdW-DF2": -0.7, "RPBE": -1.7, "ωB97M-V": -12.2}, "spread_in_decades": 11.5}, {"celsius": 300, "log10_per_second": {"r²SCAN+rVV10": -2.9, "HSE06-D3(BJ)": -7.1, "rev-vdW-DF2": 1.4, "RPBE": 0.6, "ωB97M-V": -8.1}, "spread_in_decades": 9.5}, {"celsius": 400, "log10_per_second": {"r²SCAN+rVV10": -0.7, "HSE06-D3(BJ)": -4.3, "rev-vdW-DF2": 3.0, "RPBE": 2.3, "ωB97M-V": -5.1}, "spread_in_decades": 8.1}]}, {"of": "Backwards from the path's end over the saddle. The molecule can desorb instead, so this doesn't rank gases by how readily they react.", "rates": [{"celsius": 100, "log10_per_second": {"r²SCAN+rVV10": 4.4, "HSE06-D3(BJ)": 6.0, "rev-vdW-DF2": 5.1, "RPBE": 2.1, "ωB97M-V": 4.1}, "spread_in_decades": 1.9}, {"celsius": 200, "log10_per_second": {"r²SCAN+rVV10": 5.9, "HSE06-D3(BJ)": 7.2, "rev-vdW-DF2": 6.5, "RPBE": 4.1, "ωB97M-V": 5.7}, "spread_in_decades": 1.5}, {"celsius": 300, "log10_per_second": {"r²SCAN+rVV10": 6.9, "HSE06-D3(BJ)": 8.0, "rev-vdW-DF2": 7.4, "RPBE": 5.5, "ωB97M-V": 6.8}, "spread_in_decades": 1.2}, {"celsius": 400, "log10_per_second": {"r²SCAN+rVV10": 7.6, "HSE06-D3(BJ)": 8.5, "rev-vdW-DF2": 8.0, "RPBE": 6.4, "ωB97M-V": 7.5}, "spread_in_decades": 1.0}]}]}, "states": {"about": "All of these are r²SCAN+rVV10's, unless a key names another method. An atom's number is its place in the cell, and a bonded neighbour is any atom within about 1.3 times the sum of the covalent radii, which at a saddle can be a mere contact. Energies count from the surface before the step, with any arriving gas far away. An imaginary wavenumber is from DFT's curvature along a direction that the optimiser's model gave, so its size is a lower limit. Stiff vibrations are the harmonic ones above 1300 cm⁻¹, of the atoms around the reacting bonds alone. Atoms' moments are Hirshfeld's. A slab's gap and edges are those of the whole thin slab at its k-points, surface states and underside included, so they aren't the material's own. Where a molecule has no bound empty level, its LUMO is a state of its box. The dipole is the whole cell's, and is positive where its positive end is on top.", "in_order": [{"state": "the surface before the step", "is": "a minimum", "lengths_Å": {"Ni112–C113": 2.09, "Ni112–C114": 2.11, "Ni112–C115": 2.13, "Ni112–C116": 2.12, "Ni112–C117": 2.1}, "bonded_neighbours_Å": {"Ni112": "O104 1.81, C113 2.09, C117 2.10, C114 2.11, C116 2.12, C115 2.13", "C113": "H118 1.08, C117 1.42, C114 1.43, Ni112 2.09", "C114": "H119 1.08, C115 1.42, C113 1.43, Ni112 2.11", "C115": "H120 1.08, C116 1.42, C114 1.42, Ni112 2.13", "C116": "H121 1.08, C115 1.42, C117 1.42, Ni112 2.12", "C117": "H122 1.08, C113 1.42, C116 1.42, Ni112 2.10"}, "bader_charges_e": {"Ni112": 0.93, "C113": -0.13, "C114": -0.12, "C115": -0.1, "C116": -0.11, "C117": -0.12}, "moments_muB": {"cell": 2.0, "Ni112": 1.4, "O104": 0.12}, "gap_eV": {"r²SCAN+rVV10": 1.99, "HSE06-D3(BJ)": 3.66}, "band_edges_from_the_vacuum_eV": {"r²SCAN+rVV10": {"highest_filled": -5.7, "lowest_empty": -3.71}, "HSE06-D3(BJ)": {"highest_filled": -6.42, "lowest_empty": -2.75}}, "dipole_e_Å": 0.32}, {"state": "the first arriving gas", "is": "a molecule of H₂O", "lengths_Å": {"O123–H124": 0.96}, "stiff_vibrations_per_cm": [1642, 3811, 3913], "bonded_neighbours_Å": {"O123": "H124 0.96, H125 0.96", "H124": "O123 0.96"}, "bader_charges_e": {"O123": -1.13, "H124": 0.57}, "homo_lumo_gap_eV": {"r²SCAN+rVV10": 7.22, "HSE06-D3(BJ)": 7.97}}, {"state": "the second arriving gas", "is": "a molecule of H₂O", "lengths_Å": {"O126–H127": 0.96}, "stiff_vibrations_per_cm": [1642, 3811, 3913], "bonded_neighbours_Å": {"O126": "H127 0.96, H128 0.96", "H127": "O126 0.96"}, "bader_charges_e": {"O126": -1.13, "H127": 0.57}, "homo_lumo_gap_eV": {"r²SCAN+rVV10": 7.22, "HSE06-D3(BJ)": 7.97}}, {"state": "the adsorbed complex", "is": "a minimum off the path, the lowest that was found with the gas whole, which may lie at another site", "energy_eV": -1.77, "lengths_Å": {"H124–O126": 3.18, "O126–H127": 0.97, "O123–H124": 0.96, "O126–Ni112": 2.03, "H125–O104": 1.53}, "bonded_neighbours_Å": {"O104": "Si81 1.59, Ni112 1.93", "Ni112": "O104 1.93, O126 2.03, C114 2.14, C117 2.15, C113 2.15, C116 2.15, C115 2.16", "O123": "H124 0.96, H125 1.02", "H124": "O123 0.96", "H125": "O123 1.02", "O126": "H127 0.97, H128 0.98, Ni112 2.03", "H127": "O126 0.97"}, "bader_charges_e": {"O104": -1.53, "Ni112": 1.04, "O123": -1.23, "H124": 0.58, "H125": 0.65, "O126": -1.23, "H127": 0.63, "sum over the atoms from the gas": 0.04}, "moments_muB": {"cell": 2.0, "Ni112": 1.44}, "gap_eV": {"r²SCAN+rVV10": 1.45, "HSE06-D3(BJ)": 3.33}, "dipole_e_Å": 0.33, "other_bonds_since_the_reactants": "Ni112–O126 formed"}, {"state": "the path's start", "is": "a minimum", "energy_eV": -1.28, "lengths_Å": {"H124–O126": 1.59, "H127–C113": 4.54, "Ni112–O123": 2.1, "O126–H127": 0.96, "O123–H124": 1.01, "Ni112–C113": 2.13, "Ni112–C114": 2.14, "Ni112–C115": 2.14, "Ni112–C116": 2.17, "Ni112–C117": 2.16}}, {"state": "the saddle", "is": "a saddle", "energy_eV": 0.02, "lengths_Å": {"H124–O126": 1.01, "H127–C113": 1.44, "Ni112–O123": 1.87, "O126–H127": 1.25, "O123–H124": 1.65, "Ni112–C113": 2.26, "Ni112–C114": 2.1, "Ni112–C115": 2.04, "Ni112–C116": 2.01, "Ni112–C117": 2.08}, "angles_deg": {"H127–O126–H124": 96, "O123–H124–O126": 158, "O126–H127–C113": 171, "Ni112–C113–H127": 74, "H124–O123–Ni112": 89, "C113–Ni112–O123": 112, "C114–Ni112–O123": 100, "C115–Ni112–O123": 121, "C116–Ni112–O123": 162, "C117–Ni112–O123": 147}, "imaginary_wavenumber_per_cm": 1118, "bonded_neighbours_Å": {"Ni112": "O104 1.83, O123 1.87, C116 2.01, C115 2.04, C117 2.08, C114 2.10, C113 2.26", "C113": "H118 1.09, C117 1.45, C114 1.46, Ni112 2.26", "C114": "H119 1.08, C115 1.41, C113 1.46, Ni112 2.10", "C115": "H120 1.08, C114 1.41, C116 1.43, Ni112 2.04", "C116": "H121 1.08, C117 1.42, C115 1.43, Ni112 2.01", "C117": "H122 1.08, C116 1.42, C113 1.45, Ni112 2.08", "O123": "H125 0.96, Ni112 1.87", "H124": "O126 1.01", "O126": "H128 0.99, H124 1.01, H127 1.25", "H127": "O126 1.25"}, "bader_charges_e": {"Ni112": 0.94, "C113": -0.19, "C114": -0.12, "C115": -0.09, "C116": -0.1, "C117": -0.08, "O123": -1.16, "H124": 0.65, "O126": -1.19, "H127": 0.45}, "gap_eV": {"r²SCAN+rVV10": 1.74, "HSE06-D3(BJ)": 3.86}, "dipole_e_Å": 0.82}, {"state": "the path's end", "is": "a minimum", "energy_eV": -0.66, "lengths_Å": {"H124–O126": 0.97, "H127–C113": 1.09, "Ni112–O123": 1.83, "O126–H127": 2.44, "O123–H124": 1.92, "Ni112–C113": 2.41, "Ni112–C114": 2.05, "Ni112–C115": 1.99, "Ni112–C116": 2.0, "Ni112–C117": 2.07}, "bonded_neighbours_Å": {"Ni112": "O104 1.81, O123 1.83, C115 1.99, C116 2.00, C114 2.05, C117 2.07", "C113": "H127 1.09, H118 1.10, C117 1.50, C114 1.51", "C114": "H119 1.08, C115 1.40, C113 1.51, Ni112 2.05", "C115": "H120 1.08, C114 1.40, C116 1.45, Ni112 1.99", "C116": "H121 1.08, C117 1.40, C115 1.45, Ni112 2.00", "C117": "H122 1.08, C116 1.40, C113 1.50, Ni112 2.07", "O123": "H125 0.96, Ni112 1.83", "H124": "O126 0.97", "O126": "H128 0.96, H124 0.97", "H127": "C113 1.09"}, "bader_charges_e": {"Ni112": 1.01, "C113": 0.04, "C114": -0.1, "C115": -0.09, "C116": -0.08, "C117": -0.08, "O123": -1.11, "H124": 0.6, "O126": -1.22, "H127": 0.11}, "gap_eV": {"r²SCAN+rVV10": 2.54, "HSE06-D3(BJ)": 4.44}, "dipole_e_Å": 0.86}, {"state": "the surface after the step", "is": "a minimum", "lengths_Å": {"Ni112–O123": 1.81}, "stiff_vibrations_per_cm": [3827], "bonded_neighbours_Å": {"Ni112": "O104 1.79, O123 1.81, O98 2.05", "O123": "H125 0.96, Ni112 1.81"}, "bader_charges_e": {"Ni112": 1.23, "O123": -1.18}, "moments_muB": {"cell": 2.0, "Ni112": 1.65, "O104": 0.13, "O123": 0.13}, "gap_eV": {"r²SCAN+rVV10": 2.42, "HSE06-D3(BJ)": 4.88}, "band_edges_from_the_vacuum_eV": {"r²SCAN+rVV10": {"highest_filled": -6.97, "lowest_empty": -4.55}, "HSE06-D3(BJ)": {"highest_filled": -8.33, "lowest_empty": -3.45}}, "dipole_e_Å": 0.15, "other_bonds_since_the_reactants": "O98–Ni112 formed"}, {"state": "the first leaving gas", "is": "a molecule of C₅H₆", "lengths_Å": {"H127–C113": 1.1}, "bonded_neighbours_Å": {"C113": "H118 1.10, H127 1.10, C117 1.50, C114 1.50", "C114": "H119 1.08, C115 1.35, C113 1.50", "C115": "H120 1.08, C114 1.35, C116 1.46", "C116": "H121 1.08, C117 1.35, C115 1.46", "C117": "H122 1.08, C116 1.35, C113 1.50", "H127": "C113 1.10"}, "bader_charges_e": {"C113": 0.02, "C114": -0.05, "C115": -0.04, "C116": -0.04, "C117": -0.05, "H127": 0.03}, "homo_lumo_gap_eV": {"r²SCAN+rVV10": 4.15, "HSE06-D3(BJ)": 5.0}}, {"state": "the second leaving gas", "is": "a molecule of H₂O", "lengths_Å": {"H124–O126": 0.96}, "stiff_vibrations_per_cm": [1642, 3809, 3911], "bonded_neighbours_Å": {"H124": "O126 0.96", "O126": "H124 0.96, H128 0.96"}, "bader_charges_e": {"H124": 0.57, "O126": -1.14}, "homo_lumo_gap_eV": {"r²SCAN+rVV10": 7.22, "HSE06-D3(BJ)": 7.97}}]}, "structures": {"about": "Positions in Å of the reacting groups and the atoms that hold them, with the vacuum along +z. The slab is periodic in its plane, so two bonded atoms may be printed a cell apart. The minima and saddles are r²SCAN+rVV10's.", "the path's start": "O104 4.82 11.31 14.13; Ni112 4.33 12.26 15.68; C113 5.41 13.18 17.26; C114 4.02 13.35 17.50; C115 3.48 14.08 16.41; C116 4.55 14.41 15.52; C117 5.74 13.86 16.05; H118 6.11 12.65 17.90; H119 3.47 12.95 18.34; H120 2.45 14.37 16.28; H121 4.45 14.94 14.59; H122 6.71 13.88 15.58; O123 2.98 10.68 16.04; H124 3.51 9.83 16.17; H125 2.45 10.78 16.84; O126 4.36 8.50 16.39; H127 5.22 8.67 16.78; H128 4.56 8.19 15.48", "the saddle": "O104 4.86 11.13 13.95; Ni112 4.80 11.49 15.74; C113 6.04 10.26 17.18; C114 5.27 11.34 17.78; C115 5.63 12.60 17.24; C116 6.56 12.35 16.19; C117 6.77 10.94 16.13; H118 6.48 9.45 17.76; H119 4.52 11.21 18.56; H120 5.23 13.56 17.53; H121 7.00 13.07 15.52; H122 7.38 10.44 15.39; O123 3.00 11.00 15.80; H124 3.45 9.44 16.09; H125 2.53 11.38 16.55; O126 4.08 8.67 16.28; H127 5.05 9.37 16.63; H128 4.34 8.31 15.40", "the path's end": "O104 4.84 11.30 14.05; Ni112 4.51 12.04 15.67; C113 6.24 12.01 17.36; C114 4.83 12.48 17.64; C115 4.52 13.61 16.88; C116 5.53 13.74 15.86; C117 6.43 12.69 16.03; H118 6.96 12.36 18.11; H119 4.21 12.07 18.43; H120 3.64 14.23 16.98; H121 5.54 14.47 15.06; H122 7.23 12.46 15.33; O123 2.94 11.10 15.78; H124 3.99 9.57 16.32; H125 2.43 11.34 16.56; O126 4.78 9.13 16.67; H127 6.31 10.92 17.30; H128 4.97 8.45 16.01"}, "notes_on_the_results": {"doubts": ["The path's start lies 0.49 eV above the adsorbed complex. No path up to it was converged, so a higher saddle may lie there. Or a much easier way may start from that complex.", "A lower electronic state turned up at the path's start, and was relaxed there. The path itself was followed in a higher one.", "The total spin changes between the path's start and the saddle. The crossing between the spin states wasn't calculated, and may lie higher or slow the step.", "The total spin changes between the path's end and the products apart. The crossing between the spin states wasn't calculated, and may lie higher or slow the step."]}, "run_times": ["search for the lowest product with the learned potential PET-MAD and D3(BJ), 2 runs (128 to 133 atoms): 583 to 596 s each on 16 vCPUs (AMD EPYC).", "first guesses at the step's saddles with the learned potential PET-MAD and D3(BJ), 2 runs (128 to 133 atoms): 352 to 535 s each on 16 vCPUs (AMD EPYC).", "relaxations with a learned potential, and not DFT, 3 runs (114 to 128 atoms): 21 to 32 s each on one shared H100.", "checks of the proposed structures with the learned potential PET-MAD and D3(BJ), 3 runs (128 to 133 atoms): 55 to 503 s each on 8 vCPUs (AMD EPYC, Intel Xeon).", "r²SCAN+rVV10 relaxation in our DFT code, with the learned potential PET-MAD choosing the steps, 24 runs (112 to 128 atoms): 32 to 1,299 s each on 16 vCPUs (AMD EPYC, Intel Xeon).", "r²SCAN+rVV10 single point in our DFT code, with a search for lower electronic states, 25 runs (112 to 128 atoms): 43 to 491 s each on 16 vCPUs (AMD EPYC, AMD EPYC 9755, Intel Xeon, Intel Xeon 6975P-C, Intel Xeon Platinum 8259CL, Intel Xeon Platinum 8488C).", "r²SCAN+rVV10 relaxation of a molecule in our DFT code, with the learned potential PET-MAD choosing the steps (21 atoms): 54 s on 16 vCPUs (AMD EPYC).", "r²SCAN+rVV10 single point of a molecule in our DFT code, with a search for lower electronic states (21 atoms): 27 s on 16 vCPUs (AMD EPYC).", "search for the step's paths with the learned potential PET-MAD and D3(BJ) (128 atoms): 8,516 s on 16 vCPUs (AMD EPYC).", "searches for saddles and their ends with a learned potential, and not DFT, 3 runs (128 atoms): 61 to 177 s each on one shared H100.", "turning groups about their bonds, with no energies: 3 s on 4 vCPUs (AMD EPYC).", "r²SCAN+rVV10 relaxation of a molecule in our DFT code, with the learned potential PET-MAD choosing the steps, 4 runs (3 to 11 atoms): 12 to 38 s each on 8 vCPUs (AMD EPYC).", "r²SCAN+rVV10 single point of a molecule in our DFT code, with a search for lower electronic states, 4 runs (3 to 11 atoms): 15 to 62 s each on 8 vCPUs (AMD EPYC).", "r²SCAN+rVV10 search for saddles and their ends in our DFT code, with the learned potential PET-MAD choosing the steps (128 atoms): 10,030 s on 16 vCPUs (Intel Xeon).", "rev-vdW-DF2 single point in our DFT code, with a search for lower electronic states, 2 runs (114 to 122 atoms): 65 to 195 s each on 16 vCPUs (AMD EPYC, Intel Xeon).", "RPBE single point in our DFT code, with a search for lower electronic states, 2 runs (114 to 122 atoms): 53 to 60 s each on 16 vCPUs (AMD EPYC).", "HSE06-D3(BJ) single point in our DFT code, with a search for lower electronic states (114 atoms): 23 s on one H100.", "ωB97M-V single point in our DFT code, with a search for lower electronic states (114 atoms): 58 s on one H100.", "rev-vdW-DF2 single point of a molecule in our DFT code, with a search for lower electronic states, 3 runs (3 to 11 atoms): 11 to 20 s each on 8 vCPUs (AMD EPYC).", "RPBE single point of a molecule in our DFT code, with a search for lower electronic states, 3 runs (3 to 11 atoms): 6 to 11 s each on 8 vCPUs (AMD EPYC, Intel Xeon).", "HSE06-D3(BJ) single point of a molecule in our DFT code, with a search for lower electronic states, 3 runs (3 to 11 atoms): 12 to 21 s each on 8 vCPUs (AMD EPYC).", "ωB97M-V single point of a molecule in our DFT code, with a search for lower electronic states, 3 runs (3 to 11 atoms): 34 to 63 s each on 8 vCPUs (AMD EPYC, Intel Xeon).", "HSE06-D3(BJ) single point in our DFT code, with a search for lower electronic states (122 atoms): 381 s on 16 vCPUs (AMD EPYC 9755).", "ωB97M-V single point in our DFT code, with a search for lower electronic states (122 atoms): 1,248 s on 16 vCPUs (AMD EPYC).", "rev-vdW-DF2 single points on 4 structures in our DFT code, with a search for lower electronic states (128 atoms): 699 s on 16 vCPUs (Intel Xeon).", "RPBE single points on 4 structures in our DFT code, with a search for lower electronic states (128 atoms): 225 s on 16 vCPUs (Intel Xeon).", "HSE06-D3(BJ) single points on 4 structures in our DFT code, with a search for lower electronic states (128 atoms): 86 s on one H100.", "ωB97M-V single points on 4 structures in our DFT code, with a search for lower electronic states (128 atoms): 252 s on one H100.", "r²SCAN+rVV10 force constants by finite differences in our DFT code, 5 runs (114 to 128 atoms): 790 to 2,488 s each on 16 vCPUs (AMD EPYC, AMD EPYC 9755, Intel Xeon).", "r²SCAN+rVV10 force constants by finite differences in our DFT code, 3 runs (3 to 11 atoms): 35 to 176 s each on 8 vCPUs (AMD EPYC)."]}